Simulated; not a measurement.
{"formula": "Ta3VCr7Al", "space_group": "P3m1", "property": "magnetic ground state among collinear orders", "method": {"name": "r²SCAN", "program": "dft", "known_error": "On metals of V to Ni other than oxides and halides in our tests, it told rightly whether a magnet has a net moment or is an antiferromagnet in 82 of 96, made strong magnets' net moments 14% too large on average, and gave moments to 13 of 22 that have no magnetic order. Its competing phases and elements may have used any of our builds. Put on one zero, their energies agreed within 0.13 meV per atom in nine of ten, but about one magnetic run in fifty ended in another state."}, "notes": ["The values leave out spin–orbit coupling.", "r²SCAN puts the magnetic metals Cr, Fe and Co too low in energy beside many of their compounds, so one that has been made can seem unstable, most of all where that element is among its competing phases."], "values": {"magnetic_order": "none", "kind_of_order_is_decided_in_this_method": true, "net_moment_μB_per_formula_unit": 0.0}, "structure": {"cell": {"a": 4.855, "c": 7.98}, "sites": [["Ta", "1a", 0, 0, 0], ["Ta", "1a", 0, 0, 0.3786], ["Ta", "1b", "1/3", "2/3", 0.501], ["V", "1c", "2/3", "1/3", 0.9381], ["Cr", "1c", "2/3", "1/3", 0.4398], ["Cr", "3d", 0.496, 0.504, 0.1901], ["Cr", "3d", 0.8364, 0.1636, 0.6883], ["Al", "1b", "1/3", "2/3", 0.8739]], "relaxed_in": "r²SCAN", "starting_structure": "a calculated one, made by putting other elements into a structure from the Materials Project or the Crystallography Open Database and relaxing it with the learned potential PET-OMat"}, "ground_state": {"method": "r²SCAN", "program": "dft", "energy_above_hull_meV_per_atom": 155}, "notes_on_the_results": {"notes": ["No lower state came from starting with parallel or opposed spins."]}}